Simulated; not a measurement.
{"formula": "HgMnTe2", "space_group": "R3m", "property": "band gap", "method": {"name": "HSE06, without phonons or spin–orbit coupling", "program": "dft", "known_error": "In our tests HSE06 left no gap in two magnets that are measured to have one of about 1 eV or more."}, "notes": ["The calculation keeps the crystal's symmetry, so it could miss a gap that needs orbitals or charges to order, or atoms to pair.", "The remaining notes are on the crystal's structure and ground state.", "r²SCAN+rVV10 can give a metal moments that are too large, or that the real one lacks, and can choose the wrong order."], "caution": "The crystal's structure or ground state is in some doubt; see the notes after the results.", "values": {"band_gap_eV": 0.0}, "structure": {"cell": {"a": 3.9, "c": 24.53}, "sites": [["Hg", "3a", 0, 0, 0], ["Mn", "3a", 0, 0, 0.1683], ["Te", "3a", 0, 0, 0.5636], ["Te", "3a", 0, 0, 0.7722]], "relaxed_in": "r²SCAN+rVV10", "starting_structure": "a calculated one from the Alexandria database"}, "ground_state": {"method": "r²SCAN+rVV10", "program": "dft", "energy_above_hull_meV_per_atom": 103, "band_gap_eV": 0.0, "band_gap_with_spin_orbit_eV": 0.0, "magnetic_order": "ferromagnetic"}, "notes_on_the_results": {"notes": ["Neither spin has a gap at the Fermi level in HSE06.", "The remaining notes are on the crystal's structure and ground state.", "The crystal's relaxation moved far from the starting structure.", "The crystal's strongest bonds, judged by their lengths, formed layers before its relaxation, and now form a three-dimensional network.", "Another structure of this formula, one built by analogy with a form of CdMnTe₂, in space group R3m too but with its atoms arranged differently, lies 80 meV per atom below the crystal."]}, "run_times": {"this_property": ["HSE06 single point with band energies, 2 runs (4 atoms, 196 k-points, bands at 5 k-points, spin-polarised): 97 s to 2.4 min each on 16 vCPUs (Intel Xeon).", "PBEsol+U single point, 2 runs (4 atoms, 32 k-points, spin-polarised): 6 s each on 4 vCPUs (Intel Xeon).", "PBEsol+U search for the lowest filling of the orbitals (4 atoms, 32 k-points, spin-polarised, light settings): 4 s on 4 vCPUs (Intel Xeon).", "Together these used 66 vCPU-minutes."]}}